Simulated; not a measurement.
{"property": "capture of carriers at a defect's level", "host": "β-Ga₂O₃", "formula": "Ga2O3", "space_group": "C2/m", "defect": "Li on a site of Ga next to an interstitial H", "symbol": "Li_Ga–H_i", "level": "(+2/+1)", "lies_on": "site 1 of Ga's 2 kinds (4 O at a mean 1.84 Å in the crystal)", "series": ["Capture at the levels of Li_Ga–H_i in β-Ga₂O₃", "Capture at the (+2/+1) level of Li_Ga in β-Ga₂O₃, alone and with a neighbouring defect", "Capture at the (+2/+1) level of H_i in β-Ga₂O₃, alone and with a neighbouring defect"], "method": "Every value is calculated by DFT, and not measured, in our plane-wave PAW DFT code. Each is under its method's name: the screened hybrid HSE06; DD-r²SCAN, which is r²SCAN with a share of 1/ε∞ = 0.265 of unscreened exact exchange; the middle-range hybrid HISS; or plain r²SCAN, whose gap is too narrow. The cell has 170 sites, on r²SCAN's lattice, with one mean-value k-point and smooth cutoffs centred on 510 eV (HSE06 and HISS) and 540 eV (DD-r²SCAN and r²SCAN). Each charge's start came from a search of many sites, shapes and spins in r²SCAN and HSE06, on an earlier build. HSE06 relaxed those starts. To find two states that a downhill path joins, one charge's structure is then given the other charge and relaxed. Each method relaxed both states at those spins, and followed each along the line through the minima, with closed shells kept unpolarised. Lower electronic states were searched for at both minima's structures, and not at the other points. The points take a looser SCF tolerance than the default, which moved a test's energy by under 0.2 meV. Where the carrier leaves its orbital on the defect, the difference of the two curves is extended as a straight line. Levels have Kumagai and Oba's correction (Phys. Rev. B 89, 195205), and count from that method's own band edges. The ions beyond the cell are added, as a second vibration that a point charge displaces, to the relaxation energies, Huang–Rhys factors, light, barriers and cross-sections. Cross-sections follow Alkauskas, Yan and Van de Walle (Phys. Rev. B 90, 075202), on each method's anharmonic curves. All take HSE06's electron–phonon coupling with the bands within 26 meV of the edge, uncorrected for the cell's charge, and a point charge's Sommerfeld factor at HSE06's harmonic mean mass. That analysis is by our own code. There is no spin–orbit coupling, dispersion term, vibrational entropy or narrowing of the gap by vibrations.", "lab_check": {"result": "This kind missed most of the marks that were set before it was compared with measurements. Only its levels passed. The figures are HSE06's, mostly for Si, Ge and GaN, and no gate oxide or silicon nitride was checked.", "levels": "Passed in HSE06 and DD-r²SCAN, and missed in the other two. 55 of 57 were found, and missed by 0.13 eV on average (10% of the gap), and by up to 0.67. DD-r²SCAN's missed by 0.13, HISS's by 0.18 and r²SCAN's by 0.28. Differences within a host missed by 0.14 eV, which is 90% of their mean size, though those over 0.2 eV had the right sign in 93% of pairs. The only three in oxides (Ga₂O₃ and ZnO) were all about 0.4 eV too shallow (34 to 71% of their depth). HSE06's gaps of GaN and AlN are 8% too narrow, and the other hybrids' 5 to 16% too wide. Oxides' gaps may be further off.", "relaxation_energies": "Missed. 20 were too large by 0.17 eV on average (53% of the measured mean), as an offset and not a factor, and the other hybrids' were larger still. In GaN about 0.07 eV of that comes from how the measured ones are defined. Changes within a host were good to 28%, and those over 0.1 eV had the right sign in 96% of pairs. Ten phonon energies were 37% too low, largely as they leave out the ions beyond the cell.", "light": "Missed. All 16 energies were too low, by 0.45 eV on average (17%; DD-r²SCAN's missed by 12% and HISS's by 11%) and by up to 1.3 in ZnO, though changes over 0.2 eV within a host all had the right sign. Ten widths in GaN were within 11% on average, but their order was unreliable.", "cross_sections": "Missed badly. 30 of 44 got a value. The 16 that release under three times their relaxation energy were off by a median factor of 10, and by up to 10⁵. The other 14 were off by a median factor of about 6,000, and by up to 10¹⁰ or more, nearly all too low, as were all 7 at attractive centres.", "barriers": "Missed. The cross-sections' own had a value for only 11, which missed by 0.02 eV on average, or as much as their size. Of the 16 classical barriers on the curves, 8 were under 0.1 eV, and the rest were 0.12 to 2.3 eV. So a high barrier or a small cross-section here doesn't show that the real capture is slow."}, "known_error": "A random sample, of 69 levels of 25 defects, was repeated in HSE06 in a cell about twice as large, at one k-point. In gaps over 2 eV the levels moved by 0.3% of the gap on average, the relaxation energies by 1.5% of their mean and the barriers by 5% of theirs. In narrower gaps those were 1.3%, 7% and 27%, the last mostly in a few cases. Cross-sections typically moved under twofold, but at worst by over 10⁵ (in Ge). By the later, fuller set of those repeats, about one in nine distances between the minima, and one in seven Huang–Rhys factors, moved by 10% or more. Searching 26 crossings in all coordinates changed their barriers by about 20% of their mean, and lowered 5 by over 0.1 eV. In a small cell, VASP's HSE06 repeated 172 sums of the two relaxation energies to 0.3% of their mean in the wider gaps, and to 0.5% in the narrower. In one more it ended in another electronic state, and was 55% higher. A barrier that rests on an extended curve is rough. Searching 61 defects again, with three times the random moves, found a lower state at 7 of their 183 stable charges (4%).", "definitions": "Q is the mass-weighted distance along the straight line from the higher charge's minimum (x = 0) to the lower's (x = 1). A charge's relaxation energy is its energy at the other's structure above its own minimum. Its phonon energy is from the cell's curvature along Q about that minimum, and its Huang–Rhys factor counts the phonons in its relaxation. A barrier on the curves is the least classical energy at which the two states meet, with the carrier at its band's edge. Tunnelling or a crossing off the line can make a real activation energy far lower, and a repulsive centre's field adds to it. Marcus's is (released − λ)²/4λ, for the mean relaxation energy λ, where the two are within twofold. A capture is inverted if it releases more than the final charge's relaxation energy. Light's energies are vertical ones, between the level and that band's edge. They're given where they lie in the gap and both charges keep the carrier on the defect, and don't show that it glows. A width is at half height, for a Gaussian. It takes one vibration along the line for all those in the cell, and so is narrower than they would give wherever soft and stiff ones both take part. A cross-section is for direct capture by many phonons alone, into one final structure, and is the coefficient over √(3kT/m), with the density-of-states mass. It leaves out capture through excited or hydrogen-like states, other vibrations, Auger capture and light, so a real one can be far larger. The carrier is taken to be in its band, though many oxides trap holes by themselves. A host's atom between the sites, with an empty site beside it, has sometimes just swung aside by about 1 Å, with its bonds whole. A small v is a vacancy.", "notes_with_values_in_HSE06_unless_they_name_another_method": ["In this host HSE06 traps a hole with no defect, about 0.24 eV from its band's edge. So a defect binds one only by as much as its level is deeper than that.", "Some of these results are doubtful; see the notes after them."], "band_gap_eV": {"HSE06": 4.21, "DD-r²SCAN": 5.54, "HISS": 5.39, "r²SCAN": 3.02}, "level_above_valence_band_eV": {"HSE06": 0.63, "DD-r²SCAN": 1.05, "HISS": 1.18, "r²SCAN": -0.5}, "distance_between_the_minima_u½Å": {"HSE06": 3.95, "DD-r²SCAN": 4.29, "HISS": 4.42, "r²SCAN": 3.76}, "longest_move_of_an_atom_Å": {"HSE06": 0.58, "DD-r²SCAN": 0.63, "HISS": 0.65, "r²SCAN": 0.54}, "part_of_each_relaxation_energy_from_ions_beyond_the_cell_eV": 0.3, "states": [{"charge": 2, "net_spin_μB": 1, "structure_in_HSE06": "One H lies between the sites, with 1 O at 0.96 Å. One Li lies on a 4-fold site of Ga, with 4 O at 1.84 to 1.98 Å and 1 H at 2.11 Å. Those two atoms are 2.11 Å apart. Of the host's other atoms, these have drawn together: O–O from 2.81 to 1.46 Å.", "relaxation_energy_eV": {"HSE06": 1.33}, "phonon_energy_meV": {"HSE06": 88}, "Huang_Rhys_factor": {"HSE06": 15.0}}, {"charge": 1, "net_spin_μB": 2, "structure_in_HSE06": "One H lies between the sites, with 1 O at 0.96 Å. One Li lies on a 4-fold site of Ga, with 4 O at 1.84 to 1.97 Å and 1 H at 2.11 Å. Those two atoms are 2.11 Å apart.", "relaxation_is_a_rough_one_from_an_extended_curve_in": "HSE06", "relaxation_energy_eV": {"HSE06": 4.17}, "phonon_energy_meV": {"HSE06": 29}, "Huang_Rhys_factor": {"HSE06": 130.0}}], "electron_capture": {"reaction": "Li_Ga–H_i(+2) + e⁻ → Li_Ga–H_i(+1)", "centre": "attractive", "energy_released_eV": {"HSE06": 3.58, "DD-r²SCAN": 4.49, "HISS": 4.21, "r²SCAN": 3.53}, "barrier_rests_on_an_extended_curve_in": "HSE06", "barrier_on_the_curves_eV": {"HSE06": 0.03}, "no_cross_section": "No usable electron–phonon coupling was obtained."}, "hole_capture": {"reaction": "Li_Ga–H_i(+1) + h⁺ → Li_Ga–H_i(+2)", "centre": "repulsive", "energy_released_eV": {"HSE06": 0.63, "DD-r²SCAN": 1.05, "HISS": 1.18, "r²SCAN": -0.5}, "barrier_rests_on_an_extended_curve_in": "HSE06", "no_cross_section": "No usable electron–phonon coupling was obtained."}, "agreement_between_methods": {"the_level_lies": {"in the gap's lower half": "HSE06, DD-r²SCAN and HISS", "outside the gap": "r²SCAN"}}, "atoms_in_HSE06": {"orbital_that_takes_the_carrier": "By Löwdin's projections at x = 0.4 and one k-point, which can make like atoms differ, it has 48% on O4 (mostly p) and 38% on O7 (mostly p), and 2% on the half of the atoms that is furthest from the defect.", "bonds_and_near_distances_that_change_most_Å_from_+2_to_+1": ["O4–O7 1.460 → 2.453", "Ga3–O7 2.319 → 2.004", "Ga4–O7 2.032 → 1.853", "Ga6–O7 2.014 → 1.857", "O4–Ga5 2.155 → 2.002", "Ga2–O4 2.014 → 1.892"], "columns": "atom | place at x = 0, in Å from the defect's middle | move to x = 1, in Å | moments at x = 0 and 1, in μB | Bader charges likewise", "nearest_atoms": ["H1 | -0.67 0.00 -0.82 | -0.01 0.00 -0.02 | 0.00 0.00 | 0.58 0.58", "Li1 | 0.67 0.00 0.82 | 0.00 0.01 -0.03 | 0.01 0.01 | 0.89 0.89", "O1 | 0.25 0.00 -1.10 | -0.02 0.01 -0.03 | 0.00 0.01 | -1.31 -1.30", "O2 | -0.78 -0.01 1.96 | 0.03 0.03 0.00 | 0.00 0.00 | -1.37 -1.38", "O3 | 1.68 1.57 1.03 | 0.00 0.01 -0.01 | 0.76 0.75 | -0.84 -0.84", "O4 | 1.59 -1.56 1.59 | 0.10 0.02 -0.57 | 0.00 0.76 | -0.70 -0.84", "O5 | -2.21 -1.49 0.01 | 0.02 0.00 -0.01 | 0.00 0.00 | -1.35 -1.35", "O6 | -2.19 1.51 0.02 | 0.00 0.00 0.00 | 0.00 0.00 | -1.35 -1.35", "Ga1 | 0.57 -1.53 -2.38 | 0.00 -0.01 -0.01 | 0.00 0.00 | 2.06 2.06", "O7 | 1.29 -1.55 3.02 | -0.15 0.04 0.40 | 0.00 0.15 | -0.74 -1.26", "Ga2 | 0.62 -3.06 0.65 | 0.01 0.00 -0.07 | 0.00 0.01 | 1.97 1.98", "Ga3 | -1.01 -1.46 3.24 | 0.16 0.00 0.02 | 0.00 0.00 | 2.03 2.05", "Ga4 | 2.18 0.08 3.85 | -0.08 -0.07 0.01 | 0.00 0.00 | 1.97 1.98", "Ga5 | 3.72 -1.50 1.26 | -0.05 -0.01 -0.03 | 0.00 0.01 | 2.04 2.05", "Ga6 | 2.19 -3.13 3.88 | -0.10 0.10 0.01 | 0.00 0.00 | 1.97 1.98"]}, "curves_in_HSE06": {"columns": "x | Q in u½Å | the cell's energy in eV above its own minimum, of Li_Ga–H_i(+2) | of Li_Ga–H_i(+1). Brackets mark a point that the curve leaves out, as one charge's electrons are changing their state there or before it, and a dash one that wasn't obtained.", "points": ["-0.33 | -1.30 | 2.670 | (6.342)", "-0.26 | -1.03 | 1.451 | (5.124)", "-0.19 | -0.73 | 0.622 | (4.292)", "-0.14 | -0.55 | 0.315 | (3.982)", "0.00 | 0.00 | 0.000 | (3.598)", "0.20 | 0.79 | 0.352 | 2.073", "0.40 | 1.58 | 0.993 | 0.902", "0.60 | 2.37 | (1.338) | 0.322", "0.80 | 3.16 | (1.111) | 0.069", "1.00 | 3.95 | (1.034) | 0.000", "1.28 | 5.05 | (1.129) | 0.114", "1.64 | 6.47 | (1.596) | 0.609", "1.96 | 7.75 | (2.365) | 1.405", "2.30 | 9.08 | (3.541) | 2.610"]}, "host_crystal": {"primitive_cell_Å": ["0.0000 3.0398 0.0000", "-1.3888 0.0000 5.6410", "6.1283 -1.5199 0.0022"], "supercell_matrix": [[-2, -2, -1], [-4, 1, 0], [1, -1, -2]], "nearest_image_Å": 12.6, "means_over_directions_in_r²SCAN": {"optical_permittivity": 3.78, "static_permittivity": 11.0, "mean_longitudinal_optical_phonon_meV": 80}, "masses_of_one_band_and_valley_in_HSE06": {"electron": {"density_of_states": 0.27, "harmonic_mean": 0.27}, "hole": {"density_of_states": 3.7, "harmonic_mean": 3.6}}}, "notes_on_the_results": {"notes_with_values_in_HSE06_unless_they_name_another_method": ["The search for starts, in HSE06 or r²SCAN, met a state well under its own lowest Li_Ga–H_i(+2), at this charge or another, in which the host had rearranged further or another defect had formed. That state wasn't taken as a start.", "In HSE06 the curves leave out one or more points at or between the minima, from where the energy or slope breaks from their trend, so barriers beyond that are less sure.", "In DD-r²SCAN, HISS and r²SCAN the two states didn't keep one localised orbital and their own minima along the line, so there are no curves.", "In r²SCAN the level lies outside the gap, so one of the two charges would give up its carrier to a band."]}, "run_times": ["HSE06 relaxation and search for lower electronic states in our DFT code, 3 runs (171 atoms): 28 to 36 s each on one H100.", "HSE06 in our DFT code: both charges' relaxations, the points of both curves, and the searches for lower electronic states (171 atoms): 272 s on one H100.", "HSE06 relaxation of the perfect supercell, and band edges in the primitive cell, in our DFT code (170 atoms): 19 s on one H200.", "DD-r²SCAN in our DFT code: both charges' relaxations, the points of both curves, and the searches for lower electronic states (171 atoms): 555 s on one H100.", "DD-r²SCAN relaxation of the perfect supercell, and band edges in the primitive cell, in our DFT code (170 atoms): 17 s on one H200.", "HISS in our DFT code: both charges' relaxations, the points of both curves, and the searches for lower electronic states (171 atoms): 455 s on one H100.", "HISS relaxation of the perfect supercell, and band edges in the primitive cell, in our DFT code (170 atoms): 51 s on one H200.", "r²SCAN in our DFT code: both charges' relaxations, the points of both curves, and the searches for lower electronic states (171 atoms): 1,521 s on 32 vCPUs (AMD EPYC 9755).", "r²SCAN relaxation of the perfect supercell, and band edges in the primitive cell, in our DFT code (170 atoms): 20 s on 32 vCPUs (AMD EPYC)."]}